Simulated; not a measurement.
{"series": "Crystals of Mn2 with 2 ligands bound by 1 N, 2 ligands bound by 1 N to 2 metal atoms", "what_changes": "the ligands, or the crystal's form", "about": "These values are gathered from the members' own records, and the series may have further members that aren't given here. A pair of members is compared in the methods that have both. The methods disagree on it if two put it in opposite orders, each by more than any stated margin, and it's otherwise too close to tell if one is within that margin. Signs are counted likewise. A percentage is null where the mean size is within the margin. Agreement between methods doesn't show that they're right.", "quantities": [{"quantity": "the static energy of sublimation, in kJ/mol", "methods_and_checks": ["Plane-wave PAW DFT in VASP 6.6.1, at 520 eV, without spin–orbit coupling. rev-vdW-DF2 relaxed the crystal, with its cell and in its starting symmetry unless a mode at Γ proved clearly unstable, and the free molecule. r²SCAN-D4, r²SCAN+rVV10 and, in all but the dearest crystals, PBE0-D4 are single points on those structures. The compound is taken to stay this crystal and to evaporate whole: melting, other crystal forms, the loss of a ligand and decomposition weren't calculated, so a value doesn't show that it can be sublimed. In a check against measurements, rev-vdW-DF2 met our marks for enthalpies and temperatures, but missed our mark for changes between like compounds. They're mostly halides, carbonyls, cyclopentadienyls and β-diketonates, with no amide or alkoxide. Some vibrations, single points and gases' shapes were redone after its first scores. On 69 measured crystals the enthalpy's mean error was 13% in rev-vdW-DF2, 13% in r²SCAN-D4, 19% in r²SCAN+rVV10 and 11% in PBE0-D4, with biases of +8%, +3%, +17% and +3%. Part of that is the measurements', as two of one compound differ by 13% on average, in the 39 that have several. In rev-vdW-DF2 the change between 92 like pairs was off by 14 kJ/mol (81% of its mean size), with the right sign in 40 of the 53 changes of 10 kJ/mol or more. On 29, the kelvins at which a measured pressure is reached were off by 8%, 12%, 8% and 12%, in that order of methods, and the pressures by a mean 1.0, 1.6, 1.0 and 1.7 powers of ten. For the 16 metal-organics, hypothetical packings included, log10 of the calculated pressure over the measured one averaged +1.2, +1.9, +0.1 and +2.4, and 9 M(acac)3's entropies of sublimation were 12 to 20% too high, which r²SCAN+rVV10's high enthalpies offset. Hypothetical packings were off by 24% in 25 enthalpies and 15% in 6 temperatures, in rev-vdW-DF2. The worst temperature, ZrBr4's, was off by -44%."], "members": [{"member": "Mn2(C4H14NSi2)4 (C4H14NSi2 is C[SiH](C)[N-][SiH](C)C) in P-1, COD 4338216", "note": "In the relaxed crystal Mn to Mn (bridged, and perhaps no bond) is over 4% from the measured length, so the spin, the functional or the measured structure may be wrong. Free Mn2(C4H14NSi2)4 has 2 modes under 15 cm⁻¹ in size. Unless it's only a group's turning, such a mode swings too far in the harmonic model, and each may overstate the pressure two to four times.", "rev-vdW-DF2": 168.7, "r²SCAN-D4": 151.2, "r²SCAN+rVV10": 169.1, "PBE0-D4": 152.0}, {"member": "Mn2(C9H20N3)2(hmds)2 (C9H20N3 is CCN(CC)C(=[N-])N(CC)CC; hmds is C[Si](C)(C)[N-][Si](C)(C)C) in P-1, COD 4302929", "note": "In the relaxed crystal Mn to Mn (bridged, and perhaps no bond) is over 4% from the measured length, so the spin, the functional or the measured structure may be wrong.", "rev-vdW-DF2": 192.3, "r²SCAN-D4": 165.2, "r²SCAN+rVV10": 193.6, "PBE0-D4": 159.5}], "agreement": {"margin": 2.0, "all methods": {"on_each_member's_sign": {"agree": 2, "disagree": 0}, "on_each_pair's_order": {"agree": 1, "disagree": 0}}, "r²SCAN-D4 against rev-vdW-DF2": {"on_each_member's_sign": {"agree": 2, "disagree": 0}, "on_each_pair's_order": {"agree": 1, "disagree": 0}, "mean_difference": -22.3, "mean_absolute_difference_as_percent_of_the_mean_size": 12.4, "mean_absolute_difference_in_changes_between_members_as_percent_of_their_mean_size": 40.7}, "r²SCAN+rVV10 against rev-vdW-DF2": {"on_each_member's_sign": {"agree": 2, "disagree": 0}, "on_each_pair's_order": {"agree": 1, "disagree": 0}, "mean_difference": 0.85, "mean_absolute_difference_as_percent_of_the_mean_size": 0.5, "mean_absolute_difference_in_changes_between_members_as_percent_of_their_mean_size": 3.8}, "PBE0-D4 against rev-vdW-DF2": {"on_each_member's_sign": {"agree": 2, "disagree": 0}, "on_each_pair's_order": {"agree": 1, "disagree": 0}, "mean_difference": -24.8, "mean_absolute_difference_as_percent_of_the_mean_size": 13.7, "mean_absolute_difference_in_changes_between_members_as_percent_of_their_mean_size": 68.2}}}]}